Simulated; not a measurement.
{"formula": "Pd5Au4Zn", "space_group": "P4/mmm", "property": "Mössbauer parameters", "of": {"nucleus": "197Au"}, "method": {"name": "r²SCAN", "program": "dft", "known_error": "Those of linear gold(I) were 11 to 38% too small, and those of square-planar gold(III) up to 1.9 mm/s off, most of all where the measured one is near zero."}, "notes": ["Spin–orbit coupling is left out, which can move the gradients at and beside Au. In our tests it moved some heavy elements' by next to nothing, and Bi's in Bi₂Se₃ by over half."], "caution": "Some of these results are doubtful; see the notes after them.", "values": {"sites": {"Au1": {"isomer_shift_mm_per_s": null, "quadrupole_splitting_mm_per_s": -0.14, "Vzz_1e21_V_per_m2": -1.35, "asymmetry": 0, "Vzz_axis": "along c"}, "Au2": {"isomer_shift_mm_per_s": null, "quadrupole_splitting_mm_per_s": 0.01}}}, "structure": {"cell": {"a": 2.9, "c": 18.695}, "sites": [["Pd", "1a", 0, 0, 0], ["Pd", "2g", 0, 0, 0.2071], ["Pd", "2g", 0, 0, 0.4159], ["Au", "2h", 0.5, 0.5, 0.1035], ["Au", "2h", 0.5, 0.5, 0.31], ["Zn", "1d", 0.5, 0.5, 0.5]], "relaxed_in": "r²SCAN", "starting_structure": "a calculated one from the Alexandria database"}, "ground_state": {"method": "r²SCAN", "program": "dft", "energy_above_hull_meV_per_atom": 9, "magnetic_order": "none"}, "notes_on_the_results": {"notes": ["The parameters are for atoms at rest. Velocities are for the γ ray of 77.3 keV. The splitting has the sign of eQVzz, for the ground level's tabulated quadrupole moment Q of +547 mb (Stone, IAEA, INDC(NDS)-0833, 2021). A site's number counts its element's sites in the structure's order.", "At Au1 the isomer shift comes out as +0.27 mm/s.", "At Au1, a coarser mesh of k-points changes the quadrupole splitting by 0.02 mm/s.", "At Au2 the isomer shift comes out as +0.32 mm/s.", "At Au2, a coarser mesh of k-points changes the quadrupole splitting by 0.01 mm/s.", "So its gradient, in 10²¹ V/m², isn't given as a value: Vzz = +0.104 along c and η = 0.", "By Löwdin's projections in the DFT code, Au1's d orbitals hold 9.73 electrons, and dxy + dx²−y² − (dxz + dyz)/2 − dz² is −0.01, with z along the axis of Vzz; Au2's d orbitals hold 9.74 electrons, and dxy + dx²−y² − (dxz + dyz)/2 − dz² is 0.00, with z along the axis of Vzz. These counts move charge from anions to cations, so they compare only between sites with like neighbours, and to about 0.03 electron. A positive imbalance makes Vzz more positive, but uneven p orbitals, which aren't counted, often outweigh it.", "The isomer shift is against a source in Pt, from the density at the nucleus by a straight line that is fitted to the measured shifts of 12 sites. It misses those by nearly a fifth of their range, so the shift isn't given as a value."]}, "run_times": {"this_property": ["r²SCAN single point with electric field gradients (10 atoms, 2,352 k-points): 2.6 min on 4 vCPUs (Intel Xeon).", "r²SCAN single point with electric field gradients on a coarser k-mesh as a check (10 atoms, 1,296 k-points): 87 s on 4 vCPUs (Intel Xeon).", "r²SCAN single point (10 atoms, 576 k-points): 56 s on 4 vCPUs (Intel Xeon).", "Together these used 20 vCPU-minutes."]}}